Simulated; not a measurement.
{"formula": "Fe6GaAl", "space_group": "P4/mmm", "property": "orbital make-up of the electronic states", "method": {"name": "r²SCAN, with Löwdin's projections of the states", "program": "our DFT code", "known_error": "In our tests on 61 crystals, our DFT code and VASP agreed within 0.05 eV on a centre and 1 point on a share nine times in ten, but another choice of orbitals often changes a share by 10 to 60% of itself, and typically moves a centre by 0.1 eV, or by 0.3 for an early metal's d and 0.7 for a metal's p."}, "notes": ["Our DFT code projects the states on free atoms' orbitals, made orthogonal by Löwdin's method, and our own script averages over energy, so counts and shares are approximate.", "A shell's centre is the mean energy of the middle 80% of its filled states, over all its element's atoms, and its marks are the means around their 10% and 90% points. Its count includes its share of the bonds, so a formally empty shell has one too.", "Energies are from the Fermi level, and states are counted down to −12 eV, or −17 for Ga 4s, Ga 4p and Al 3p. A shell may have gaps between its marks, so its centre is a mean and needn't be a level. Weight in a distant band can pull a mark far out, and the centre too.", "Densities of states are of both spins, and are converged to about 5%, except beside narrow peaks and in dips. Those at the Fermi level are averaged over about 0.1 eV, so beside a steep edge they take in its tail.", "The rest of the states lies in shells that aren't named, such as most elements' outer s, or in no orbital, as between the atoms. Most metals' empty p shells aren't projected on, so their neighbours' counts and shares take in part of that weight.", "The remaining notes are on the crystal's structure and ground state.", "r²SCAN puts the magnetic metals Cr, Fe and Co too low in energy beside many of their compounds, so one that has been made can seem unstable, most of all where that element is among its competing phases.", "r²SCAN can give a metal moments that are too large, or that the real one lacks, and can choose the wrong order."], "structure": {"cell": {"a": 3.658, "c": 7.22}, "sites": [["Fe", "1a", 0, 0, 0], ["Fe", "1b", 0, 0, 0.5], ["Fe", "4i", 0, 0.5, 0.2502], ["Ga", "1c", 0.5, 0.5, 0], ["Al", "1d", 0.5, 0.5, 0.5]], "relaxed_in": "r²SCAN", "starting_structure": "a guess, made by putting other elements into another crystal's structure, and relaxing or resizing it with learned potentials"}, "values": {"filled_shells": {"Fe 3d": {"electrons_per_atom": 6.8, "centre_eV": -2.62, "lower_mark_eV": -4.6, "upper_mark_eV": -0.8}, "Ga 4s": {"electrons_per_atom": 1.3, "centre_eV": -7.54, "lower_mark_eV": -9.8, "upper_mark_eV": -2.5}, "Ga 4p": {"electrons_per_atom": 2.7, "centre_eV": -4.01, "lower_mark_eV": -7.0, "upper_mark_eV": -1.3}, "Al 3p": {"electrons_per_atom": 2.6, "centre_eV": -3.94, "lower_mark_eV": -6.9, "upper_mark_eV": -1.2}}, "states_at_the_fermi_level_per_eV_per_atom": 0.4, "mean_states_per_eV_per_atom_in_ranges_from_the_fermi_level": {"−1.5 to 0 eV": 0.84, "−0.3 to 0 eV": 0.43, "0 to 0.3 eV": 0.34, "0 to 1.5 eV": 0.7}, "shares_at_the_fermi_level_percent": {"Fe 3d": 74, "Ga 4p": 8, "Al 3p": 8, "Ga 4s": 1, "the rest": 9}, "states_at_the_fermi_level_per_eV_per_atom_of_its_element": {"Fe 3d": 0.39, "Ga 4s": 0.027, "Ga 4p": 0.26, "Al 3p": 0.24}}, "ground_state": {"method": "r²SCAN", "program": "our DFT code", "energy_above_hull_meV_per_atom": 7, "magnetic_order": "ferromagnetic"}, "notes_on_the_results": {"notes": ["Within 1.5 eV of the Fermi level the density of states, per eV and atom and averaged over about 0.1 eV, is highest (1.28) at +1.35 eV. Within 1.5 eV of the Fermi level it is lowest (0.33) at +0.25 eV."]}, "run_times": {"this_property": ["Our DFT code, r²SCAN single point with density of states (8 atoms, 500 k-points, 2,916-point k-mesh for the density of states, spin-polarised): 26 s on 16 vCPUs (AMD EPYC)."]}}